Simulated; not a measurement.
{"formula": "Sr2MnTiO6", "space_group": "P4/mmm", "property": "phonon spectrum", "method": {"name": "harmonic phonons by finite displacements in r²SCAN+U", "program": "The DFT code for the forces and phonopy 4.13 for the interpolation, with our own scripts for the force constants and sums", "known_error": "In our tests of r²SCAN on magnetic insulators, mostly with a U, the highest optical frequency at Γ, without any longitudinal shift, was typically 1% from the measured one and at worst 35% (17 crystals), and the entropy, which lacks the spins' part, up to 22% too low (4)."}, "notes": ["The force constants are from frozen waves at 6 distinct wavevectors, on a superlattice that is at least 7 Å across.", "The LO–TO splitting is from Born charges and ε∞ found by perturbation theory with PBEsol+U, on the crystal as relaxed in PBEsol+U, with a U of 3.9 eV on Mn, so the longitudinal modes and the highest frequency are less sure than the rest.", "On a superlattice under 10 Å across the displacements may be off by 5% or more, since it has few of the long waves on which they rest.", "The sums over the modes are given whether or not the crystal survives to each temperature, and leave out anharmonicity, thermal expansion and the spins' part.", "An instability between the calculated wavevectors could be missed, as could a weak one to a uniform strain.", "The Debye temperature is that of a Debye spectrum with the same mean frequency, and can lie far from the usual one, which rests on the sound waves.", "The dispersion's lines are in the reciprocal axes of the conventional cell, and run from Γ up to the wave that doubles the primitive cell. A point with * is interpolated, which is least sure for the lowest branches, and can make a real mode imaginary. At ζ = 0 the longitudinal modes have their shift for that direction. On a superlattice under 10 Å across, a low mode with * can be off by half or more, as one was in our test of HfVGe.", "The remaining notes are on the crystal's structure and ground state.", "In our tests on oxides, the gap in r²SCAN with a U missed measured ones by 0.5 eV on average, and was about as often too wide as too narrow.", "r²SCAN+U can choose the wrong magnetic order, or give one to a crystal that really has none."], "structure": {"cell": {"a": 5.441, "c": 3.863}, "sites": [["Sr", "2e", 0, 0.5, 0.5], ["Mn", "1a", 0, 0, 0], ["Ti", "1c", 0.5, 0.5, 0], ["O", "1b", 0, 0, 0.5], ["O", "1d", 0.5, 0.5, 0.5], ["O", "4j", 0.2461, 0.2461, 0]], "relaxed_in": "r²SCAN+U (U = 1.7 eV on Mn and 1.4 eV on Ti)", "starting_structure": "a calculated one from the Materials Project"}, "values": {"has_imaginary_modes": false, "highest_frequency_cm-1": 837, "optical_frequencies_at_gamma_cm-1": [101, 118, 119, 119, 157, 163, 163, 197, 208, 232, 232, 282, 282, 286, 286, 295, 336, 336, 424, 446, 446, 472, 543, 544, 544, 559, 788], "frequencies_at_zone_boundary_cm-1": {"Z": [34, 34, 64, 118, 118, 148, 151, 151, 174, 174, 181, 257, 257, 272, 311, 311, 322, 419, 427, 427, 434, 434, 442, 515, 515, 532, 536, 547, 722, 833], "A": [87, 87, 109, 116, 116, 125, 127, 136, 214, 214, 269, 290, 290, 302, 322, 322, 327, 347, 431, 436, 436, 466, 466, 496, 496, 499, 543, 559, 750, 820], "X": [100, 102, 104, 112, 132, 152, 179, 189, 198, 200, 232, 246, 247, 256, 260, 263, 311, 322, 342, 358, 359, 386, 459, 474, 497, 534, 542, 569, 772, 786], "M": [111, 120, 120, 128, 164, 177, 179, 179, 180, 189, 223, 237, 237, 257, 290, 290, 310, 310, 317, 326, 326, 337, 455, 483, 483, 533, 540, 540, 739, 747], "R": [115, 120, 127, 129, 143, 145, 155, 173, 192, 194, 198, 206, 310, 316, 322, 364, 379, 390, 392, 414, 417, 427, 478, 515, 521, 539, 540, 550, 757, 835]}, "dispersion_cm-1": {"(ζ, 0, 0)": {"ζ = 0": [0, 0, 0, 101, 118, 119, 126, 157, 163, 180, 197, 208, 232, 278, 282, 282, 286, 295, 336, 336, 424, 437, 446, 468, 472, 543, 544, 559, 735, 788], "ζ = 1/4*": [65, 69, 111, 114, 118, 135, 154, 166, 178, 192, 195, 212, 264, 275, 277, 295, 301, 302, 304, 331, 409, 428, 443, 460, 495, 539, 542, 565, 751, 789], "ζ = 1/2": [100, 102, 104, 112, 132, 152, 179, 189, 198, 200, 232, 246, 247, 256, 260, 263, 311, 322, 342, 358, 359, 386, 459, 474, 497, 534, 542, 569, 772, 786]}, "(ζ, ζ, 0)": {"ζ = 0": [0, 0, 0, 101, 118, 119, 126, 157, 163, 180, 197, 208, 232, 278, 282, 282, 286, 295, 336, 336, 424, 437, 446, 468, 472, 543, 544, 559, 735, 788], "ζ = 1/4*": [89, 97, 115, 119, 135, 147, 169, 177, 191, 195, 217, 226, 246, 249, 282, 291, 296, 307, 309, 331, 380, 400, 450, 471, 495, 536, 548, 549, 761, 778], "ζ = 1/2": [111, 120, 120, 128, 164, 177, 179, 179, 180, 189, 223, 237, 237, 257, 290, 290, 310, 310, 317, 326, 326, 337, 455, 483, 483, 533, 540, 540, 739, 747]}, "(0, 0, ζ)": {"ζ = 0": [0, 0, 0, 101, 118, 119, 119, 163, 163, 167, 198, 232, 232, 282, 282, 286, 286, 295, 336, 336, 424, 446, 446, 465, 472, 544, 544, 559, 723, 788], "ζ = 1/4*": [84, 89, 89, 134, 134, 134, 143, 173, 173, 179, 179, 222, 243, 243, 295, 295, 309, 334, 385, 385, 447, 447, 457, 478, 503, 532, 532, 553, 724, 807], "ζ = 1/2": [34, 34, 64, 118, 118, 148, 151, 151, 174, 174, 181, 257, 257, 272, 311, 311, 322, 419, 427, 427, 434, 434, 442, 515, 515, 532, 536, 547, 722, 833]}}, "density_of_states": {"bin_width_cm-1": 50, "percent_of_modes": [0, 2, 19, 8, 10, 11, 9, 8, 6, 8, 9, 3, 0, 0, 2, 3, 2]}, "mean_frequency_cm-1": 331, "mean_frequency_by_element_cm-1": {"Sr": 137, "Mn": 321, "Ti": 312, "O": 400}, "debye_temperature_of_the_mean_frequency_K": 635, "widest_gap_cm-1": 153, "branch_groups": [{"branches": 28, "range_cm-1": [0, 569], "kinetic_energy_percent": {"O": 58, "Sr": 21, "Mn": 11, "Ti": 11}}, {"branches": 2, "range_cm-1": [722, 837], "kinetic_energy_percent": {"O": 95}}], "zero_point_energy_meV_per_atom": 61.6, "vibrational_free_energy_meV_per_atom": {"50 K": 61, "100 K": 60, "200 K": 51, "298 K": 34, "600 K": -56, "1000 K": -231}, "vibrational_entropy_J_per_K_mol_atoms": {"50 K": 1.0, "100 K": 4.7, "200 K": 13.1, "298 K": 20.3, "600 K": 35.6, "1000 K": 47.8}, "isochoric_heat_capacity_J_per_K_mol_atoms": {"50 K": 2.8, "100 K": 8.4, "200 K": 16.1, "298 K": 19.8, "600 K": 23.4, "1000 K": 24.3}, "isochoric_specific_heat_at_298_K_J_per_g_K": 0.529, "mean_on_site_force_constant_N_per_m": {"Sr": 112, "Mn": 383, "Ti": 322, "O": 182}, "rms_displacement_along_one_axis_at_298_K_Å": {"Sr": 0.074, "Mn": 0.051, "Ti": 0.057, "O": 0.084}, "rms_displacement_along_one_axis_at_0_K_Å": {"Sr": 0.039, "Mn": 0.034, "Ti": 0.037, "O": 0.058}, "rms_displacement_by_axis_at_298_K_Å": {"Sr": {"c": 0.075, "perpendicular to c": 0.074}, "Mn": {"c": 0.056, "perpendicular to c": 0.048}, "Ti": {"c": 0.053, "perpendicular to c": 0.058}, "O": {"c": 0.084, "perpendicular to c": 0.084}}}, "ground_state": {"method": "r²SCAN+U", "program": "dft", "energy_above_hull_meV_per_atom": 10, "magnetic_order": "antiferromagnetic"}, "notes_on_the_results": {"notes": ["The optical frequencies at Γ are without the shift of the longitudinal modes, which takes none above the highest.", "The zone's boundary is listed only where a wave doubles the cell. The softest mode there has 100% of its kinetic energy on O. O moves furthest.", "The forces are those of its calculated antiferromagnetic order at 0 K.", "The remaining notes are on the crystal's structure and ground state.", "The crystal lies 10 meV per atom above another structure of this formula, one from the Materials Project in space group Fm-3m."]}, "run_times": {"this_property": ["r²SCAN+U single point (20 atoms, 96 k-points, spin-polarised): 44 s on 4 vCPUs (Intel Xeon).", "r²SCAN+U single point, 32 runs (spin-polarised): from 13 s (20 atoms, 96 k-points) to 2.2 min (40 atoms, 48 k-points) on 16 vCPUs, summing to 33 min.", "PBEsol+U single point, 3 runs (20 atoms, spin-polarised): from 18 s (45 k-points) to 36 s (192 k-points) on 4 vCPUs (Intel Xeon), summing to 83 s.", "PBEsol+U relaxation (20 atoms, 5×5×5 k-mesh, spin-polarised, 5 steps): 7 s on 16 vCPUs (AMD EPYC).", "PBEsol+U single point with band energies, 2 runs (20 atoms, 192 k-points, spin-polarised): 18 s (bands at 59 k-points) and 19 s (bands at 28 k-points) on 16 vCPUs (Intel Xeon).", "PBEsol+U single point with band energies (20 atoms, 192 k-points, bands at 11 k-points, spin-polarised): 43 s on 4 vCPUs (Intel Xeon).", "PBEsol+U DFPT permittivity and Born charges with their ground state (20 atoms, 5×5×5 k-mesh, 8×8×8 k-mesh for the field's response in a reduced basis, spin-polarised): 4.8 min on 16 vCPUs (Intel Xeon).", "phonopy, phonon spectrum and thermal properties from given force constants (10 atoms): 3 s on 4 vCPUs (Intel Xeon).", "phonopy, phonon density of states from given force constants (10 atoms): 3 s on 4 vCPUs (Intel Xeon).", "phonopy, phonon dispersion from given force constants (10 atoms): 2 s on 4 vCPUs (Intel Xeon).", "Together these used 11 vCPU-hours."]}}